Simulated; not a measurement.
{"material": "IrSn on Ge(110)", "family": "metallic compounds on silicon and germanium", "design": {"semiconductor": "Ge", "face": "(110)", "contact": "IrSn"}, "name": "IrSn on Ge(110)", "semiconductor": "Ge", "semiconductor_face": "(110)", "contact": "IrSn", "contact_structure": "relaxed from COD 1522618", "contact_space_group": "P6_3/mmc", "spin": "none, so any magnetic order is left out", "terminating_element": null, "segregated_element": null, "method": "Periodic cells of alternating semiconductor and contact, each with two interfaces and its own orientation of the contact, which takes the strain. The learned potential PET-MAD chose each cell's endings and arrangement. Our DFT code then relaxed all but the semiconductor's middle in r²SCAN (PAW, 480 eV). A barrier joins r²SCAN's Fermi level to the bulk's HSE06 band edges through the electrostatic potential in that middle, with spin–orbit coupling in the valence edge. It and the interface energy are means of the cell's two interfaces. The interface energy is against the bulk semiconductor and the strained contact, whose strain energy is the learned potential's, at the chemical potentials given, which are in the middle of any range that is left free, and against the pure element for any added atoms. That with no reservoir has each cell at the potentials that favour it least, of those that the two crystals allow. A relaxation has settled once its forces are under 0.12 eV/Å and the next step promises under 0.03 eV, or once they are under 0.35 eV/Å and two steps have gained under 0.03 eV.", "check_against_measurements": {"summary": "This method failed its comparison with measurements on such contacts. Against published barriers of 12 compound contacts on Si and Ge, half of them sputtered nitrides and most with one reading, it was 0.30 eV off (root mean square). The difference between two contacts was 0.36 eV off, which is worse than the 0.26 eV of predicting none, and had the right sign in only 7 of 18 pairs that differ by 0.2 eV or more. Three of the nitrides, including the worst miss, had an amorphous layer at the interface, which the calculation lacks, but it fails without them too. SiGe and interface energies are unchecked. So these values are this method's, and aren't known to be a real contact's.", "properties": {}}, "known_limit": "In the comparison with measurements, six of the seven contacts on Ge whose electron barriers were calculated under 0.35 eV measure 0.49 to 0.60 eV. So a low calculated electron barrier on Ge, or a high one for holes, is probably not a real contact's.", "notes": ["every interface is clean and at 0 K; the search lets the outer 3 to 4 Å of each crystal mix, which for a reactive metal can take up most or all of the contact, as that may be only 11 Å thick", "the search is short and can miss the lowest arrangement, and the barriers have no image lowering or band bending", "the k-mesh is shifted to leave out the zone's centre, so states at a band's very edge aren't sampled; a negative barrier means that the Fermi level lies in the band, and its size is rough", "VASP supplied the band edges' small steps from the k-mesh to the true extrema, and the spin–orbit shift"], "caution": "Some of these results are doubtful; see the notes after them.", "electron_barrier_eV": 0.72, "hole_barrier_eV": -0.07, "hse06_band_gap_eV": 0.65, "interface_energy_J_per_m2": 0.51, "interface_energy_with_no_reservoir_J_per_m2": 0.62, "values_are": "means over the cells", "cells_without_a_result": 0, "barrier_standard_error_eV": 0.1, "barrier_standard_error_is": "from the 0.14 eV by which such a contact's cells usually scatter", "chemical_potentials_against_the_elements_eV": {"Ge": 0.0, "Ir": -0.32, "Sn": -0.32}, "cells": [{"contact_face": "(10-10)", "contact_strains_percent": [0.7, 0.6], "area_angstrom2": 45.6, "formula": "Ge48Ir16Sn16", "electron_barrier_eV": 0.73, "hole_barrier_eV": -0.07, "interface_energy_J_per_m2": 0.4, "k_mesh": [4, 4, 1], "largest_force_eV_per_angstrom": 0.06, "relaxation_settled": true, "thickest_mixed_layer_angstrom": 0.0, "contact_atoms": 32, "contact_atoms_over_3.6_angstrom_from_the_semiconductors": 18, "structure_from_the_learned_potential": {"lattice_angstrom": [[4.013, 5.676, 0.0], [-4.013, 5.676, 0.0], [-2.026, -2.856, 38.269]], "species": ["Sn", "Sn", "Ir", "Ir", "Ir", "Ir", "Sn", "Sn", "Ge", "Ge", "Ge", "Ge", "Ge", "Ge", "Ge", "Ge", "Ge", "Ge", "Ge", "Ge", "Ge", "Ge", "Ge", "Ge", "Ge", "Ge", "Ge", "Ge", "Ge", "Ge", "Ge", "Ge", "Ge", "Ge", "Ge", "Ge", "Ge", "Ge", "Ge", "Ge", "Ge", "Ge", "Ge", "Ge", "Ge", "Ge", "Ge", "Ge", "Ge", "Ge", "Ge", "Ge", "Ge", "Ge", "Ge", "Ge", "Sn", "Sn", "Ir", "Ir", "Ir", "Ir", "Sn", "Sn", "Sn", "Sn", "Ir", "Ir", "Ir", "Ir", "Sn", "Sn", "Sn", "Sn", "Ir", "Ir", "Ir", "Ir", "Sn", "Sn"], "cartesian_positions_angstrom": [[0.003, 8.063, -15.208], [0.002, 2.325, -15.049], [-1.914, 6.606, -13.952], [1.916, 6.601, -13.952], [-2.025, 3.791, -13.916], [2.028, 3.794, -13.916], [0.004, 10.998, -12.87], [0.001, 5.061, -12.729], [-1.259, 8.063, -12.077], [1.267, 8.061, -12.076], [0.001, 0.039, -10.164], [-0.001, 5.604, -10.036], [-1.985, 7.075, -9.952], [1.986, 7.071, -9.952], [0.001, 9.978, -8.094], [0.001, 4.223, -8.025], [1.986, 8.529, -8.003], [2.028, 2.854, -8.003], [-2.007, 7.095, -6.02], [2.007, 7.095, -6.02], [-4.013, 5.676, -6.02], [0.0, 5.676, -6.02], [0.0, 9.932, -4.013], [0.0, 4.257, -4.013], [-2.007, 8.514, -4.013], [-2.007, 2.838, -4.013], [-2.007, 7.095, -2.007], [2.007, 7.095, -2.007], [-4.013, 5.676, -2.007], [0.0, 5.676, -2.007], [0.0, 9.932, 0.0], [0.0, 4.257, 0.0], [-2.007, 8.514, 0.0], [-2.007, 2.838, 0.0], [-2.007, 7.095, 2.007], [2.007, 7.095, 2.007], [-4.013, 5.676, 2.007], [0.0, 5.676, 2.007], [0.0, 9.932, 4.013], [0.0, 4.257, 4.013], [-2.007, 8.514, 4.013], [-2.007, 2.838, 4.013], [-2.007, 7.095, 6.02], [2.007, 7.095, 6.02], [-4.013, 5.676, 6.02], [0.0, 5.676, 6.02], [2.026, 2.851, 8.004], [1.984, 8.526, 8.005], [-0.002, 4.219, 8.023], [-0.001, 9.976, 8.093], [1.986, 7.064, 9.951], [-1.986, 7.069, 9.953], [-0.002, 5.6, 10.033], [0.001, 0.032, 10.166], [1.268, 8.049, 12.079], [-1.258, 8.05, 12.08], [0.004, 5.052, 12.727], [0.006, 10.984, 12.871], [2.027, 3.782, 13.917], [-2.022, 3.777, 13.918], [1.919, 6.588, 13.957], [-1.912, 6.591, 13.956], [0.004, 2.31, 15.049], [0.004, 8.051, 15.208], [1.996, 5.167, 16.31], [-2.007, 5.171, 16.292], [0.003, 0.919, 17.388], [-0.018, 6.586, 17.449], [-0.021, 3.737, 17.378], [0.01, 9.44, 17.462], [-2.021, 8.044, 18.545], [2.01, 7.974, 18.561], [-0.006, 5.135, 19.709], [-0.022, 10.88, 19.727], [1.977, 6.575, 20.89], [-2.007, 6.601, 20.808], [-2.034, 3.745, 20.82], [2.001, 3.754, 20.881], [-0.02, 2.327, 21.964], [-0.009, 8.007, 21.983]]}, "structure_relaxed_in_r2scan": {"lattice_angstrom": [[4.013, 5.676, 0.0], [-4.013, 5.676, 0.0], [-2.02, -2.845, 38.197]], "species": ["Sn", "Sn", "Ir", "Ir", "Ir", "Ir", "Sn", "Sn", "Ge", "Ge", "Ge", "Ge", "Ge", "Ge", "Ge", "Ge", "Ge", "Ge", "Ge", "Ge", "Ge", "Ge", "Ge", "Ge", "Ge", "Ge", "Ge", "Ge", "Ge", "Ge", "Ge", "Ge", "Ge", "Ge", "Ge", "Ge", "Ge", "Ge", "Ge", "Ge", "Ge", "Ge", "Ge", "Ge", "Ge", "Ge", "Ge", "Ge", "Ge", "Ge", "Ge", "Ge", "Ge", "Ge", "Ge", "Ge", "Sn", "Sn", "Ir", "Ir", "Ir", "Ir", "Sn", "Sn", "Sn", "Sn", "Ir", "Ir", "Ir", "Ir", "Sn", "Sn", "Sn", "Sn", "Ir", "Ir", "Ir", "Ir", "Sn", "Sn"], "cartesian_positions_angstrom": [[0.002, 8.051, -15.135], [0.002, 2.306, -14.96], [-1.927, 6.584, -13.913], [1.926, 6.574, -13.912], [-2.007, 3.8, -13.901], [2.013, 3.804, -13.886], [0.005, 10.96, -12.84], [-0.002, 5.041, -12.7], [-1.271, 8.063, -12.061], [1.284, 8.062, -12.065], [0.003, 0.029, -10.151], [-0.0, 5.597, -10.025], [-1.99, 7.08, -9.939], [1.993, 7.08, -9.943], [0.001, 9.978, -8.081], [0.0, 4.224, -8.008], [1.988, 8.533, -7.992], [2.027, 2.859, -7.991], [-2.007, 7.095, -6.02], [2.007, 7.095, -6.02], [-4.013, 5.676, -6.02], [0.0, 5.676, -6.02], [0.0, 9.932, -4.013], [0.0, 4.257, -4.013], [-2.007, 8.514, -4.013], [-2.007, 2.838, -4.013], [-2.007, 7.095, -2.007], [2.007, 7.095, -2.007], [-4.013, 5.676, -2.007], [0.0, 5.676, -2.007], [0.0, 9.932, 0.0], [0.0, 4.257, 0.0], [-2.007, 8.514, 0.0], [-2.007, 2.838, 0.0], [-2.007, 7.095, 2.007], [2.007, 7.095, 2.007], [-4.013, 5.676, 2.007], [0.0, 5.676, 2.007], [0.0, 9.932, 4.013], [0.0, 4.257, 4.013], [-2.007, 8.514, 4.013], [-2.007, 2.838, 4.013], [-2.007, 7.095, 6.02], [2.007, 7.095, 6.02], [-4.013, 5.676, 6.02], [0.0, 5.676, 6.02], [2.026, 2.856, 7.995], [1.986, 8.531, 7.996], [-0.001, 4.225, 8.012], [-0.0, 9.978, 8.084], [1.99, 7.08, 9.952], [-1.992, 7.079, 9.947], [-0.002, 5.594, 10.033], [0.0, 0.027, 10.159], [1.28, 8.054, 12.081], [-1.277, 8.053, 12.078], [-0.006, 5.033, 12.713], [0.0, 10.955, 12.852], [2.009, 3.797, 13.902], [-2.012, 3.792, 13.917], [1.921, 6.566, 13.929], [-1.931, 6.575, 13.93], [-0.003, 2.298, 14.981], [-0.004, 8.044, 15.156], [1.993, 5.166, 16.315], [-2.003, 5.177, 16.299], [0.004, 0.916, 17.342], [-0.018, 6.593, 17.422], [-0.022, 3.725, 17.339], [0.016, 9.426, 17.432], [-2.029, 8.048, 18.522], [2.018, 7.957, 18.543], [0.008, 5.12, 19.68], [-0.026, 10.887, 19.7], [1.981, 6.563, 20.884], [-1.995, 6.589, 20.791], [-2.029, 3.754, 20.8], [2.007, 3.754, 20.88], [-0.018, 2.329, 21.904], [-0.0, 8.015, 21.92]]}}, {"contact_face": "(10-10)", "contact_strains_percent": [0.7, 0.6], "area_angstrom2": 68.3, "formula": "Ge79Ir30Sn24", "electron_barrier_eV": 0.71, "hole_barrier_eV": -0.06, "interface_energy_J_per_m2": 0.61, "k_mesh": [4, 4, 1], "largest_force_eV_per_angstrom": 0.08, "relaxation_settled": true, "thickest_mixed_layer_angstrom": 0.0, "contact_atoms": 54, "contact_atoms_over_3.6_angstrom_from_the_semiconductors": 35, "structure_from_the_learned_potential": {"lattice_angstrom": [[4.013, 5.676, 0.0], [-8.027, 5.676, 0.0], [4.138, -2.379, 41.47]], "species": ["Sn", "Sn", "Sn", "Sn", "Sn", "Sn", "Ir", "Ir", "Ir", "Ir", "Ir", "Ir", "Ge", "Ge", "Ge", "Ge", "Ge", "Ge", "Ge", "Ge", "Ge", "Ge", "Ge", "Ge", "Ge", "Ge", "Ge", "Ge", "Ge", "Ge", "Ge", "Ge", "Ge", "Ge", "Ge", "Ge", "Ge", "Ge", "Ge", "Ge", "Ge", "Ge", "Ge", "Ge", "Ge", "Ge", "Ge", "Ge", "Ge", "Ge", "Ge", "Ge", "Ge", "Ge", "Ge", "Ge", "Ge", "Ge", "Ge", "Ge", "Ge", "Ge", "Ge", "Ge", "Ge", "Ge", "Ge", "Ge", "Ge", "Ge", "Ge", "Ge", "Ge", "Ge", "Ge", "Ge", "Ge", "Ge", "Ge", "Ge", "Ge", "Ge", "Ge", "Ge", "Ge", "Ge", "Ge", "Ge", "Ge", "Ge", "Ge", "Ir", "Ir", "Ir", "Ir", "Ir", "Ir", "Sn", "Sn", "Sn", "Sn", "Sn", "Sn", "Ir", "Ir", "Ir", "Ir", "Ir", "Ir", "Sn", "Sn", "Sn", "Sn", "Sn", "Sn", "Ir", "Ir", "Ir", "Ir", "Ir", "Ir", "Sn", "Sn", "Sn", "Sn", "Sn", "Sn", "Ir", "Ir", "Ir", "Ir", "Ir", "Ir"], "cartesian_positions_angstrom": [[-1.905, 4.821, -16.13], [-0.641, 1.019, -16.072], [-3.214, 8.641, -16.04], [1.422, 3.832, -14.982], [-5.274, 5.83, -14.854], [0.068, 7.632, -14.821], [-0.651, 5.234, -13.727], [0.661, 1.53, -13.69], [-4.541, 8.189, -13.658], [-3.209, 4.351, -13.673], [2.125, 6.105, -13.65], [-1.97, 9.173, -13.545], [-2.524, 6.785, -12.946], [-1.42, 2.779, -12.876], [-3.891, 10.565, -12.742], [0.888, 4.838, -11.906], [-6.134, 8.267, -11.854], [-4.572, 4.175, -11.761], [-2.046, 7.039, -10.305], [-1.865, 1.701, -10.276], [-4.072, 11.29, -10.21], [0.113, 5.932, -9.909], [-6.073, 6.97, -9.83], [-4.044, 5.61, -9.843], [-2.066, 8.437, -8.146], [-4.026, 9.956, -8.095], [-1.934, 2.847, -8.06], [0.035, 4.326, -8.031], [2.004, 2.869, -7.977], [-4.022, 4.137, -7.932], [-2.007, 7.095, -6.02], [-6.02, 7.095, -6.02], [2.007, 7.095, -6.02], [-4.013, 5.676, -6.02], [-8.027, 5.676, -6.02], [0.0, 5.676, -6.02], [-4.013, 4.257, -4.013], [-4.013, 9.932, -4.013], [0.0, 4.257, -4.013], [-2.007, 8.514, -4.013], [-6.02, 8.514, -4.013], [-2.007, 2.838, -4.013], [-2.007, 7.095, -2.007], [-6.02, 7.095, -2.007], [2.007, 7.095, -2.007], [-4.013, 5.676, -2.007], [-8.027, 5.676, -2.007], [0.0, 5.676, -2.007], [-4.013, 4.257, 0.0], [-4.013, 9.932, 0.0], [0.0, 4.257, 0.0], [-2.007, 8.514, 0.0], [-6.02, 8.514, 0.0], [-2.007, 2.838, 0.0], [-2.007, 7.095, 2.007], [-6.02, 7.095, 2.007], [2.007, 7.095, 2.007], [-4.013, 5.676, 2.007], [-8.027, 5.676, 2.007], [0.0, 5.676, 2.007], [-4.013, 4.257, 4.013], [-4.013, 9.932, 4.013], [0.0, 4.257, 4.013], [-2.007, 8.514, 4.013], [-6.02, 8.514, 4.013], [-2.007, 2.838, 4.013], [-2.007, 7.095, 6.02], [-6.02, 7.095, 6.02], [2.007, 7.095, 6.02], [-4.013, 5.676, 6.02], [-8.027, 5.676, 6.02], [0.0, 5.676, 6.02], [-2.01, 2.925, 7.907], [0.021, 4.248, 8.0], [-5.987, 8.53, 8.017], [-4.072, 4.25, 8.028], [-3.976, 9.959, 8.116], [-2.035, 8.436, 8.155], [-1.926, 1.355, 9.716], [-0.017, 5.768, 9.901], [-6.042, 7.105, 9.998], [-4.045, 5.667, 10.027], [-3.98, 11.299, 10.246], [-2.047, 7.099, 10.336], [-2.485, 2.468, 11.755], [-4.275, 4.148, 11.971], [1.983, 2.834, 12.029], [0.907, 5.116, 12.081], [-3.83, 10.941, 12.943], [-2.375, 7.244, 13.057], [-1.035, 3.442, 13.424], [2.175, 6.611, 13.691], [-1.851, 9.601, 13.778], [-4.415, 8.596, 13.814], [0.821, 1.868, 13.963], [-0.502, 5.776, 14.004], [-3.125, 4.958, 14.002], [0.203, 8.18, 15.092], [-5.14, 6.266, 15.128], [1.621, 4.299, 15.166], [-3.113, 9.075, 16.244], [-0.576, 1.444, 16.277], [-1.781, 5.295, 16.387], [0.213, 3.808, 17.407], [-1.115, 7.674, 17.42], [-6.518, 5.771, 17.385], [2.892, 4.764, 17.468], [-2.497, 2.918, 17.432], [-3.811, 6.729, 17.418], [-5.817, 8.089, 18.581], [0.871, 6.199, 18.544], [-4.516, 4.377, 18.552], [-3.772, 10.959, 19.735], [-1.133, 3.404, 19.722], [-2.463, 7.191, 19.713], [-0.459, 5.768, 20.844], [-1.791, 9.529, 20.867], [0.864, 1.984, 20.863], [2.222, 6.695, 20.831], [-3.146, 4.822, 20.838], [-4.477, 8.597, 20.861], [1.544, 4.35, 21.998], [0.248, 8.13, 21.97], [-5.173, 6.227, 21.975], [-0.485, 1.527, 23.154], [-1.788, 5.271, 23.121], [-3.135, 9.051, 23.152], [-1.113, 7.626, 24.237], [-6.511, 5.751, 24.295], [0.202, 3.886, 24.309], [-2.476, 2.948, 24.309], [-3.807, 6.662, 24.239], [2.898, 4.824, 24.293]]}, "structure_relaxed_in_r2scan": {"lattice_angstrom": [[4.013, 5.676, 0.0], [-8.027, 5.676, 0.0], [4.137, -2.365, 41.43]], "species": ["Sn", "Sn", "Sn", "Sn", "Sn", "Sn", "Ir", "Ir", "Ir", "Ir", "Ir", "Ir", "Ge", "Ge", "Ge", "Ge", "Ge", "Ge", "Ge", "Ge", "Ge", "Ge", "Ge", "Ge", "Ge", "Ge", "Ge", "Ge", "Ge", "Ge", "Ge", "Ge", "Ge", "Ge", "Ge", "Ge", "Ge", "Ge", "Ge", "Ge", "Ge", "Ge", "Ge", "Ge", "Ge", "Ge", "Ge", "Ge", "Ge", "Ge", "Ge", "Ge", "Ge", "Ge", "Ge", "Ge", "Ge", "Ge", "Ge", "Ge", "Ge", "Ge", "Ge", "Ge", "Ge", "Ge", "Ge", "Ge", "Ge", "Ge", "Ge", "Ge", "Ge", "Ge", "Ge", "Ge", "Ge", "Ge", "Ge", "Ge", "Ge", "Ge", "Ge", "Ge", "Ge", "Ge", "Ge", "Ge", "Ge", "Ge", "Ge", "Ir", "Ir", "Ir", "Ir", "Ir", "Ir", "Sn", "Sn", "Sn", "Sn", "Sn", "Sn", "Ir", "Ir", "Ir", "Ir", "Ir", "Ir", "Sn", "Sn", "Sn", "Sn", "Sn", "Sn", "Ir", "Ir", "Ir", "Ir", "Ir", "Ir", "Sn", "Sn", "Sn", "Sn", "Sn", "Sn", "Ir", "Ir", "Ir", "Ir", "Ir", "Ir"], "cartesian_positions_angstrom": [[-1.911, 4.813, -16.131], [-0.631, 1.011, -16.074], [-3.215, 8.627, -16.042], [1.419, 3.822, -14.956], [-5.292, 5.85, -14.819], [0.033, 7.616, -14.776], [-0.681, 5.179, -13.715], [0.636, 1.535, -13.683], [-4.521, 8.176, -13.656], [-3.208, 4.366, -13.675], [2.127, 6.113, -13.668], [-2.013, 9.204, -13.526], [-2.511, 6.798, -12.876], [-1.486, 2.746, -12.787], [-3.914, 10.584, -12.674], [0.883, 4.848, -11.908], [-6.138, 8.285, -11.868], [-4.595, 4.235, -11.793], [-2.055, 7.0, -10.274], [-1.853, 1.738, -10.235], [-4.082, 11.298, -10.192], [0.127, 5.939, -9.904], [-6.066, 6.974, -9.843], [-4.044, 5.596, -9.813], [-2.07, 8.437, -8.13], [-4.017, 9.96, -8.087], [-1.923, 2.862, -8.043], [0.051, 4.333, -8.031], [2.015, 2.871, -7.972], [-4.026, 4.113, -7.915], [-2.007, 7.095, -6.02], [-6.02, 7.095, -6.02], [2.007, 7.095, -6.02], [-4.013, 5.676, -6.02], [-8.027, 5.676, -6.02], [0.0, 5.676, -6.02], [-4.013, 4.257, -4.013], [-4.013, 9.932, -4.013], [0.0, 4.257, -4.013], [-2.007, 8.514, -4.013], [-6.02, 8.514, -4.013], [-2.007, 2.838, -4.013], [-2.007, 7.095, -2.007], [-6.02, 7.095, -2.007], [2.007, 7.095, -2.007], [-4.013, 5.676, -2.007], [-8.027, 5.676, -2.007], [0.0, 5.676, -2.007], [-4.013, 4.257, 0.0], [-4.013, 9.932, 0.0], [0.0, 4.257, 0.0], [-2.007, 8.514, 0.0], [-6.02, 8.514, 0.0], [-2.007, 2.838, 0.0], [-2.007, 7.095, 2.007], [-6.02, 7.095, 2.007], [2.007, 7.095, 2.007], [-4.013, 5.676, 2.007], [-8.027, 5.676, 2.007], [0.0, 5.676, 2.007], [-4.013, 4.257, 4.013], [-4.013, 9.932, 4.013], [0.0, 4.257, 4.013], [-2.007, 8.514, 4.013], [-6.02, 8.514, 4.013], [-2.007, 2.838, 4.013], [-2.007, 7.095, 6.02], [-6.02, 7.095, 6.02], [2.007, 7.095, 6.02], [-4.013, 5.676, 6.02], [-8.027, 5.676, 6.02], [0.0, 5.676, 6.02], [-2.003, 2.925, 7.907], [0.029, 4.252, 7.998], [-5.982, 8.544, 8.009], [-4.072, 4.23, 8.018], [-3.967, 9.961, 8.105], [-2.042, 8.432, 8.143], [-1.905, 1.353, 9.715], [-0.011, 5.775, 9.905], [-6.025, 7.13, 9.999], [-4.055, 5.656, 10.011], [-3.954, 11.294, 10.237], [-2.054, 7.09, 10.328], [-2.531, 2.454, 11.745], [-4.289, 4.155, 11.972], [1.986, 2.844, 12.045], [0.903, 5.106, 12.074], [-3.844, 10.938, 12.858], [-2.344, 7.24, 12.994], [-1.049, 3.419, 13.424], [2.17, 6.608, 13.69], [-1.875, 9.61, 13.768], [-4.386, 8.58, 13.815], [0.804, 1.84, 13.941], [-0.51, 5.758, 14.005], [-3.117, 4.948, 13.972], [0.192, 8.172, 15.061], [-5.133, 6.26, 15.085], [1.634, 4.27, 15.142], [-3.122, 9.071, 16.25], [-0.578, 1.461, 16.281], [-1.774, 5.3, 16.375], [0.218, 3.825, 17.402], [-1.108, 7.683, 17.416], [-6.513, 5.777, 17.35], [2.885, 4.776, 17.449], [-2.509, 2.936, 17.412], [-3.807, 6.72, 17.388], [-5.815, 8.089, 18.557], [0.878, 6.214, 18.528], [-4.529, 4.38, 18.535], [-3.762, 10.951, 19.712], [-1.145, 3.402, 19.706], [-2.478, 7.187, 19.696], [-0.466, 5.772, 20.819], [-1.792, 9.52, 20.859], [0.855, 1.977, 20.834], [2.229, 6.692, 20.816], [-3.151, 4.822, 20.82], [-4.481, 8.594, 20.844], [1.529, 4.342, 21.972], [0.252, 8.123, 21.955], [-5.191, 6.221, 21.96], [-0.474, 1.532, 23.144], [-1.791, 5.275, 23.102], [-3.138, 9.056, 23.138], [-1.122, 7.631, 24.228], [-6.522, 5.745, 24.296], [0.196, 3.888, 24.299], [-2.468, 2.951, 24.298], [-3.809, 6.674, 24.227], [2.9, 4.83, 24.257]]}}], "notes_on_the_results": {"notes": ["at hole barriers under 0.02 eV the Fermi level is inside r²SCAN's own valence band, whose holes may hold the barrier up", "the search could add or remove atoms at the chemical potentials given, as if from a reservoir, and the interface energy includes what that gained; had the two crystals been their only source, with pure elements left over, the same cells would give 0.62 J/m², or less if those elements reacted in turn"]}, "run_times": ["structure search with the learned potential PET-MAD, 2 runs (80 to 133 atoms): 430 to 585 s each on 16 vCPUs (AMD EPYC).", "r²SCAN relaxation in our DFT code, 2 runs (80 to 133 atoms): 71 to 240 s each on 16 vCPUs (AMD EPYC).", "r²SCAN single point in our DFT code (80 atoms): 166 s on 16 vCPUs (AMD EPYC).", "r²SCAN single point in our DFT code (133 atoms): 110 s on 60 vCPUs (AMD EPYC)."]}